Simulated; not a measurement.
{"formula": "Sr3AuN", "space_group": "Pm-3m", "property": "relaxed structure and formation energy", "method": {"name": "r²SCAN+rVV10", "program": "dft"}, "notes": ["A learned potential took the relaxation's first steps, and DFT finished it. No distortion of lower symmetry was looked for, except any that an order of spins or orbitals brings, so the crystal may be unstable against one.", "The values with spin–orbit coupling rest on a further run, with no atom moved. All the others leave it out.", "The hull is built from a list of measured and predicted phases of these elements, in the same method. Most of those were relaxed by a learned potential and then loosely by DFT, which in a few left the potential's cell as it was.", "In our tests the cohesive energies of 22 transition metals missed by 0.4 eV per atom on average, and a compound carries its elements' errors in proportion.", "The states at the Fermi level are averaged over about 0.1 eV.", "The formation energy is relative to fcc Sr (ferromagnetic in r²SCAN+rVV10, unlike the real metal; the moments lower that metal by about 8 meV per Sr atom), fcc Au and N₂ molecules.", "Our list of phases has no other structure of this formula, so none was compared."], "structure": {"cell": {"a": 5.133}, "sites": [["Sr", "3c", 0, 0.5, 0.5], ["Au", "1a", 0, 0, 0], ["N", "1b", 0.5, 0.5, 0.5]], "relaxed_in": "r²SCAN+rVV10", "before_relaxation": {"source": "a calculated one from the Alexandria database", "space_group": "Pm-3m", "cell": {"a": 5.203}, "sites": [["Sr", "3c", 0, 0.5, 0.5], ["Au", "1a", 0, 0, 0], ["N", "1b", 0.5, 0.5, 0.5]]}}, "values": {"formation_energy_eV_per_atom": -0.652, "energy_above_hull_meV_per_atom": 96, "cohesive_energy_eV_per_atom": 3.54, "band_gap_eV": 0.0, "states_at_fermi_level_per_eV_per_atom": 0.49, "unenhanced_sommerfeld_coefficient_mJ_per_K2_per_mol_of_atoms": 1.15, "density_g_per_cm3": 5.82, "volume_Å3_per_atom": 27.05, "magnetic_order": "none", "formation_energy_with_spin_orbit_eV_per_atom": -0.655, "band_gap_with_spin_orbit_eV": 0.0, "states_at_fermi_level_with_spin_orbit_per_eV_per_atom": 0.47, "dimensions_of_bonding": 3, "is_polar": false, "nearest_neighbours_Å": {"Sr–N": 2.57, "Sr–Au": 3.63}, "neighbours": {"Sr": "2 N at 2.57 Å (180° apart), 8 Sr at 3.63 Å and 4 Au at 3.63 Å", "Au": "12 Sr at 3.63 Å [cuboctahedron]", "N": "6 Sr at 2.57 Å [NSr₆ octahedron]"}, "lowest_mixture_of_other_formulas": [{"formula": "Sr2N", "space_group": "R-3m", "share_of_atoms": 0.6, "formation_energy_eV_per_atom": -0.724, "structure_is_from": "the Materials Project"}, {"formula": "SrAu", "space_group": "P2_1/m", "share_of_atoms": 0.4, "formation_energy_eV_per_atom": -0.783, "structure_is_from": "the Materials Project"}], "energy_above_that_mixture_meV_per_atom": 96}, "notes_on_the_results": {"notes": ["No lower state came from starting with parallel or opposed spins."], "on_the_method": {"known_error": "On compounds with a large volume per atom in our tests, it missed measured formation enthalpies by 0.06 eV per atom and volumes by 1.7% on average. Its competing phases and elements may have used any of our builds. Put on one zero, their energies agreed within 0.13 meV per atom in nine of ten, but about one magnetic run in fifty ended in another state."}}, "run_times": {"relaxation_and_ground_state": ["The learned potential PET-MAD, first guess at the structure, which DFT may not use (5 atoms): 15 s on 4 vCPUs (AMD EPYC).", "r²SCAN+rVV10 single point, 8 runs: from 4 s (5 atoms, 256 k-points, light settings) to 13 s (10 atoms, 128 k-points, spin-polarised, light settings) on 4 vCPUs, summing to 63 s.", "r²SCAN+rVV10 relaxation (5 atoms, 250 k-points, 4 steps): 13 s on 4 vCPUs (Intel Xeon).", "r²SCAN+rVV10 single point with band energies (5 atoms, 500 k-points, bands at 78 k-points): 12 s on 4 vCPUs (AMD EPYC).", "r²SCAN+rVV10 single point with density of states (5 atoms, 128 k-points, 1,024-point k-mesh for the density of states): 11 s on 4 vCPUs (AMD EPYC).", "r²SCAN+rVV10+SOC single point with density of states (5 atoms, 128 k-points, 1,024-point k-mesh for the density of states): 12 s on 16 vCPUs (AMD EPYC).", "Together these used 11 vCPU-minutes."]}}